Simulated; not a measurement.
{"formula": "Cs2Rb3KF6", "space_group": "C2/m", "property": "effective masses", "method": {"name": "r²SCAN without spin–orbit coupling or phonons, as the bare bands' conductivity masses, averaged over each edge's carriers at 300 K", "program": "The DFT code and BoltzTraP2 26.3.1", "known_error": "We have no test on bands as narrow as its holes', whose masses depend strongly on the functional, and whose real carriers often hop as small polarons, while in our tests the electrons' masses of 12 semiconductors were 8% off HSE06's."}, "notes": ["A carrier's mass is the harmonic mean over directions.", "The distance to the next band is the least at one k-point, among the states within 0.1 eV of the edge.", "Coordinates of k are in the reciprocal axes of the conventional cell.", "The remaining notes are on the crystal's structure and ground state.", "The gap of a halide in r²SCAN is typically 25 to 35% too narrow, by our tests."], "values": {"electron_mass_mₑ": 0.48, "electron_masses_by_direction_mₑ": {"at 15° from the normal to the ab plane": 0.48, "across that direction": 0.47}, "electron_density_of_states_mass_mₑ": 0.47, "effective_density_of_conduction_states_at_300_K_per_cm3": 8.1e+18, "conduction_bottom_at": "Γ", "distance_to_the_next_conduction_band_eV": 0.77, "hole_mass_mₑ": 3.4, "hole_masses_by_direction_mₑ": {"along b": 2.3, "at 2° from c": 2.5, "at 2° from the normal to the bc plane": 17}, "hole_density_of_states_mass_mₑ": 11, "effective_density_of_valence_states_at_300_K_per_cm3": 9.4e+20, "valence_top_at": "zone-boundary point k = (0.5, 0.5, 0)", "distance_to_the_next_valence_band_eV": 0.0}, "structure": {"cell": {"a": 17.628, "b": 4.041, "c": 8.115, "beta": 103.15}, "sites": [["Cs", "4i", 0.3344, 0, 0.1704], ["Rb", "2a", 0, 0, 0], ["Rb", "4i", 0.3348, 0, 0.6631], ["K", "2c", 0, 0, 0.5], ["F", "4i", 0.1602, 0, 0.5682], ["F", "4i", 0.1609, 0, 0.095], ["F", "4i", 0.4966, 0, 0.7363]], "relaxed_in": "r²SCAN", "starting_structure": "a calculated one from the Alexandria database"}, "ground_state": {"method": "r²SCAN", "program": "dft", "energy_above_hull_meV_per_atom": 16, "magnetic_order": "none"}, "run_times": {"this_property": ["r²SCAN single point with band energies, 5 runs (12 atoms, 36 k-points): from 8 s (bands at 58 k-points) to 20 s (bands at 320 k-points) on 16 vCPUs (Intel Xeon), summing to 62 s.", "BoltzTraP2, band interpolation and Boltzmann transport (12 atoms, 15 bands, 580 irreducible k-points): 6 s on 4 vCPUs (AMD EPYC).", "Together these used 17 vCPU-minutes."]}}